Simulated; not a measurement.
{"formula": "Zr2Be17", "space_group": "R-3m", "property": "Bader charges", "method": {"name": "r²SCAN, with Bader's analysis of the density", "program": "our DFT code", "known_error": "In our tests on over 100 crystals, our DFT code's and VASP's mean charges of an element differed by 0.01 e in the median, and by about 0.3 e at most, in perchlorates, where our DFT code's match a calculation with all the electrons."}, "notes": ["A Bader charge is not an oxidation state: in a salt it's usually smaller, and in an alloy it also counts how the atoms share the space.", "Our own script averages the atoms' charges, and gives any maximum of the density on a bond between two like atoms of a non-metal or metalloid to those atoms.", "Electrons between the atoms, as in an electride, count as an atom's unless the density has a maximum there."], "caution": "Some of these results are doubtful; see the notes after them.", "values": {"mean_charges_e": {"Zr": 1.38, "Be": null}, "mean_basin_volumes_Å3": {"Zr": 14.1, "Be": 5.1}, "electrons_outside_the_atoms_per_formula_unit": null}, "structure": {"cell": {"a": 7.51, "c": 10.975}, "sites": [["Zr", "6c", 0, 0, 0.3374], ["Be", "6c", 0, 0, 0.0963], ["Be", "9d", 0.5, 0, 0.5], ["Be", "18f", 0.2867, 0, 0], ["Be", "18h", 0.166, 0.834, 0.4911]], "relaxed_in": "r²SCAN", "starting_structure": "a calculated one from the Materials Project"}, "ground_state": {"method": "r²SCAN", "program": "our DFT code", "energy_above_hull_meV_per_atom": 0, "magnetic_order": "none"}, "notes_on_the_results": {"notes": ["The density has maxima away from the nuclei, whose 16.68 electrons per formula unit belong to no atom.", "Some are so faint that a small change of the density could remove them. Be has +0.82 e with them and about −0.16 without, so its charge is not settled.", "The basins leave out 36% of the cell, where the density is under 0.001 electrons per bohr³ or belongs to no atom."]}, "run_times": {"this_property": ["Our DFT code, r²SCAN single point with Bader charges (19 atoms, 9×9×9 k-mesh): 2.6 min on 16 vCPUs (AMD EPYC)."]}}